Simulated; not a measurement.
{"formula": "TbFe5P3", "space_group": "Pnma", "property": "altermagnetism and spin splitting", "method": {"name": "r²SCAN", "program": "Our DFT code and BoltzTraP2 26.3.1", "known_error": "Its classing of a given order agreed with a second analysis for all 137 antiferromagnets in our tests, and r²SCAN overstated the largest splitting by 40% in the one metal that we set against photoemission (Yang et al., arXiv:2405.12575)."}, "notes": ["The class leaves out the moments of the 4f electrons that are held in the core, and so holds only while those have no order of their own.", "The remaining notes are on the crystal's structure and ground state.", "Tb is calculated as trivalent, with its 4f electrons held in the core, so their moment and levels are left out. Its PAW file is pslibrary's, regenerated with an added f projector that was set by agreement with VASP.", "r²SCAN puts the magnetic metals Cr, Fe and Co too low in energy beside many of their compounds, so one that has been made can seem unstable, most of all where that element is among its competing phases.", "r²SCAN can give a metal moments that are too large, or that the real one lacks, and can choose the wrong order."], "values": {"is_altermagnet_without_4f_moments": true, "largest_spin_moment_within_a_sphere_without_4f_moments_μB": 2.91, "wave_type": "d", "mean_splitting_in_the_top_1_eV_of_filled_states_eV": 0.023, "mean_splitting_in_the_bottom_1_eV_of_empty_states_eV": 0.015, "largest_splitting_in_those_filled_states_eV": 0.135, "largest_spin_polarisation_of_a_current_percent": null, "is_clearly_below_other_sorts_of_order": null, "best_other_order_less_best_altermagnet_meV_per_magnetic_atom": 26}, "structure": {"cell": {"a": 12.294, "b": 3.631, "c": 10.752}, "sites": [["Tb", "4c", 0.2078, 0.25, 0.0874], ["Fe", "4c", 0.1829, 0.25, 0.7897], ["Fe", "4c", 0.1899, 0.25, 0.3805], ["Fe", "4c", 0.4353, 0.25, 0.9636], ["Fe", "4c", 0.4764, 0.25, 0.2201], ["Fe", "4c", 0.4966, 0.25, 0.5895], ["P", "4c", 0.1155, 0.25, 0.5879], ["P", "4c", 0.3786, 0.25, 0.7632], ["P", "4c", 0.3799, 0.25, 0.4115]], "relaxed_in": "r²SCAN", "starting_structure": "a calculated one from the Materials Project"}, "ground_state": {"method": "r²SCAN", "program": "our DFT code", "energy_above_hull_meV_per_atom": 16, "magnetic_order_without_4f_moments": "antiferromagnetic"}, "notes_on_the_results": {"notes": ["In the calculated order, spins are parallel out to 2.77 Å, and opposed in all of the Fe3–Fe4 pairs at 2.80 Å and in all of the Fe2–Fe4 pairs at 2.84 Å. An element's sites are numbered as they come in the structure. The real crystal's pattern can be another.", "It is an altermagnet, of d-wave type. No translation or inversion takes one spin's atoms to the other's, but a twofold screw rotation does. So the two spins' bands are split, with a sign that changes across two surfaces through Γ. Of the orders that were searched, the best that isn't an altermagnet lies 53 meV per Fe higher. An order that alternates from cell to cell is no altermagnet. For each of the 7 distinct ways to double the cell, the one that is most like this order was also run, with no atom moved from this order's own relaxed structure. The lowest of those, which alternates across the (100) planes, lies 26 meV per Fe higher. The energy that is given for the best other order counts the lowest of the doubled cells too.", "The splittings leave out spin–orbit coupling, and are between each band and the same band of the other spin at its k-point. A mean splitting is over a mesh of 251 k-points that is skewed to keep off the planes where symmetry allows no splitting. The largest splitting found in the top 1 eV of the filled states is 0.13 eV, between −0.86 and −0.73 eV from the Fermi level, at a point near k = (0.33, 0.33, 0.2). Bands are paired in order of energy, which understates a splitting where they cross. By BoltzTraP2, at 300 K and with one relaxation time for both spins, a current is polarised by 5% at most, which is less than the k-mesh resolves. Here k is in the reciprocal axes of the conventional cell."]}, "run_times": {"this_property": ["Our DFT code, r²SCAN single point with band energies (36 atoms, 180 k-points, bands at 125 k-points, spin-polarised): 3.1 min on 16 vCPUs (Intel Xeon).", "BoltzTraP2, band interpolation and Boltzmann transport for one spin (36 atoms, 18 bands, 128 irreducible k-points): 3 s on 16 vCPUs (AMD EPYC).", "Our DFT code, r²SCAN single point, 8 runs (spin-polarised): from 77 s (36 atoms, 96 k-points) to 8.4 min (72 atoms, 48 k-points) on 16 vCPUs (Intel Xeon), summing to 40 min.", "Together these used 12 vCPU-hours."]}}